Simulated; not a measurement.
{"formula": "FeRh5Pt6", "space_group": "Immm", "property": "relaxed structure and formation energy", "method": {"name": "r²SCAN", "program": "dft", "known_error": "On magnetic metals in our tests, it missed measured formation enthalpies by 0.08 eV per atom and volumes by 2% on average. Its competing phases and elements may have used any of our builds. Put on one zero, their energies agreed within 0.13 meV per atom in nine of ten, but about one magnetic run in fifty ended in another state."}, "notes": ["A learned potential took the relaxation's first steps, and DFT finished it. No distortion of lower symmetry was looked for, except any that an order of spins or orbitals brings, so the crystal may be unstable against one.", "The values with spin–orbit coupling rest on a further run, with no atom moved and the spins started along c. All the others leave it out.", "The hull is built from a list of measured and predicted phases of these elements, in the same method. Most of those were relaxed by a learned potential and then loosely by DFT, which in a few left the potential's cell as it was.", "In our tests the cohesive energies of 22 transition metals missed by 0.4 eV per atom on average, and a compound carries its elements' errors in proportion.", "The states at the Fermi level are averaged over about 0.1 eV.", "A label such as Rh1 counts that element's sites, in the structure's order.", "The formation energy is relative to ferromagnetic bcc Fe, fcc Rh and fcc Pt.", "Our list of phases has no other structure of this formula, so none was compared.", "r²SCAN puts the magnetic metals Cr, Fe and Co too low in energy beside many of their compounds, so one that has been made can seem unstable, most of all where that element is among its competing phases. In our tests, the formation energies of CoSb, Co₂P, Zr₂Co, HfCo₂, FeGe, FeSi and Cr₃Si lay about 0.1 to 0.2 eV per atom above measured ones, but those of Pt's alloys with Cr or Fe (CrPt₃, FePt, FePt₃ and Fe₃Pt) lay about as far below.", "r²SCAN can give a metal moments that are too large, or that the real one lacks, and can choose the wrong order."], "structure": {"cell": {"a": 3.857, "b": 7.766, "c": 11.574}, "sites": [["Fe", "2a", 0, 0, 0], ["Rh", "2d", 0.5, 0, 0.5], ["Rh", "4i", 0, 0, 0.3365], ["Rh", "4j", 0.5, 0, 0.1635], ["Pt", "4h", 0, 0.2543, 0.5], ["Pt", "8l", 0, 0.2467, 0.1666]], "relaxed_in": "r²SCAN", "before_relaxation": {"source": "a calculated one from the Alexandria database", "space_group": "Immm", "cell": {"a": 3.893, "b": 7.799, "c": 11.695}, "sites": [["Fe", "2a", 0, 0, 0], ["Rh", "2d", 0.5, 0, 0.5], ["Rh", "4i", 0, 0, 0.3363], ["Rh", "4j", 0.5, 0, 0.1641], ["Pt", "4h", 0, 0.2563, 0.5], ["Pt", "8l", 0, 0.2469, 0.1662]]}}, "values": {"formation_energy_eV_per_atom": -0.098, "energy_above_hull_meV_per_atom": 23, "cohesive_energy_eV_per_atom": 5.59, "band_gap_eV": 0.0, "states_at_fermi_level_per_eV_per_atom": 1.19, "unenhanced_sommerfeld_coefficient_mJ_per_K2_per_mol_of_atoms": 2.8, "density_g_per_cm3": 16.68, "volume_Å3_per_atom": 14.45, "magnetic_order": "antiferromagnetic", "kind_of_order_is_decided_in_this_method": true, "net_moment_μB_per_formula_unit": 0.0, "formation_energy_with_spin_orbit_eV_per_atom": -0.098, "band_gap_with_spin_orbit_eV": 0.0, "states_at_fermi_level_with_spin_orbit_per_eV_per_atom": 1.23, "dimensions_of_bonding": 3, "is_polar": false, "nearest_neighbours_Å": {"Rh–Pt": 2.69, "Fe–Rh": 2.7, "Rh–Rh": 2.7, "Fe–Pt": 2.71}, "neighbours": {"Fe": "4 Rh at 2.70 Å and 8 Pt (4 at 2.71 and 4 at 2.72 Å) [cuboctahedron]", "Rh1": "4 Rh at 2.70 Å and 8 Pt (4 at 2.75 and 4 at 2.76 Å) [cuboctahedron]", "Rh2": "4 Rh (2 at 2.70 and 2 at 2.78 Å) and 8 Pt (2 at 2.74, 2 at 2.75 and 4 at 2.76 Å) [cuboctahedron]", "Rh3": "8 Pt (2 at 2.69, 4 at 2.72 and 2 at 2.78 Å), 2 Fe at 2.70 Å and 2 Rh at 2.78 Å [cuboctahedron]", "Pt1": "6 Rh (2 at 2.69, 2 at 2.74 and 2 at 2.76 Å), 2 Fe at 2.71 Å and 4 Pt at 2.73 Å [cuboctahedron]", "Pt2": "1 Fe at 2.72 Å, 7 Rh at 2.72 to 2.78 Å and 4 Pt at 2.73 Å [cuboctahedron]"}, "shortest_distances_of_other_pairs_Å": {"Fe–Fe": 3.86}, "lowest_mixture_of_other_formulas": [{"formula": "Rh3Pt", "space_group": "I4/mmm", "share_of_atoms": 0.556, "formation_energy_eV_per_atom": -0.023, "structure_is_from": "the Materials Project"}, {"formula": "FePt5", "space_group": "Cmmm", "share_of_atoms": 0.333, "formation_energy_eV_per_atom": -0.225, "structure_is_from": "OQMD"}, {"formula": "FePt3", "space_group": "Pm-3m", "share_of_atoms": 0.111, "formation_energy_eV_per_atom": -0.297, "structure_is_from": "the Materials Project"}], "energy_above_that_mixture_meV_per_atom": 23}, "run_times": {"relaxation_and_ground_state": ["The learned potential PET-OMat, first guess at the structure, which DFT may not use (12 atoms): 9 s on 4 vCPUs (AMD EPYC).", "r²SCAN single point, 4 runs (12 atoms): from 29 s (48 k-points, spin-polarised) to 57 s (189 k-points, spin-polarised, light settings) on 4 vCPUs (Intel Xeon), summing to 2.7 min.", "r²SCAN single point, 7 runs (spin-polarised): from 19 s (12 atoms, 288 k-points, light settings) to 93 s (24 atoms, 270 k-points) on 16 vCPUs (Intel Xeon), summing to 5.6 min.", "r²SCAN relaxation, 2 runs (spin-polarised): 44 s (12 atoms, 288 k-points, 6 steps) and 62 s (24 atoms, 120 k-points, 5 steps) on 16 vCPUs (Intel Xeon).", "r²SCAN single point with band energies (24 atoms, 270 k-points, bands at 120 k-points, spin-polarised): 3.6 min on 16 vCPUs (Intel Xeon).", "r²SCAN single point with density of states (24 atoms, 72 k-points, 576-point k-mesh for the density of states, spin-polarised): 76 s on 16 vCPUs (Intel Xeon).", "r²SCAN+SOC single point with density of states (24 atoms, 72 k-points, 576-point k-mesh for the density of states): 6.4 min on 16 vCPUs (Intel Xeon).", "Together these used 5.2 vCPU-hours."]}}